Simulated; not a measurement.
{"formula": "Tm2Ni12P7", "space_group": "P-6", "property": "Bader charges", "method": {"name": "r²SCAN, with Bader's analysis of the density", "program": "our DFT code", "known_error": "In our tests on ten compounds of lanthanides with 4f in the core, our DFT code's charge on the lanthanide was 0.03 to 0.08 e higher than VASP's, and no other element's differed by more."}, "notes": ["Sites are numbered by element in the order of the structure's list, and are given only where an element's atoms differ by 0.05 e or more.", "A Bader charge is not an oxidation state: in a salt it's usually smaller, and in an alloy it also counts how the atoms share the space.", "Our own script averages the atoms' charges, and gives any maximum of the density on a bond between two like atoms of a non-metal or metalloid to those atoms.", "Electrons between the atoms, as in an electride, count as an atom's unless the density has a maximum there.", "The remaining notes are on the crystal's structure and ground state.", "Tm is calculated as trivalent, with its 4f electrons held in the core, so their moment and levels are left out. Its PAW file is pslibrary's, regenerated with an added f projector that was set by agreement with VASP."], "values": {"mean_charges_e": {"Tm": 1.67, "Ni": 0.1, "P": -0.65}, "charges_of_unlike_sites_e": {"Ni1": 0.0, "Ni2": 0.08, "Ni3": 0.01, "Ni4": 0.31, "P1": -0.37, "P2": -0.68, "P3": -0.71}, "mean_basin_volumes_Å3": {"Tm": 13.4, "Ni": 10.5, "P": 14.3}}, "structure": {"cell": {"a": 8.953, "c": 3.641}, "sites": [["Tm", "1a", 0, 0, 0], ["Tm", "1d", "1/3", "2/3", 0.5], ["Ni", "3j", 0.1009, 0.3955, 0], ["Ni", "3j", 0.3919, 0.2109, 0], ["Ni", "3k", 0.0483, 0.7654, 0.5], ["Ni", "3k", 0.5448, 0.1173, 0.5], ["P", "1e", "2/3", "1/3", 0], ["P", "3j", 0.0752, 0.6286, 0], ["P", "3k", 0.2609, 0.0389, 0.5]], "relaxed_in": "r²SCAN", "starting_structure": "a calculated one from the Materials Project"}, "ground_state": {"method": "r²SCAN", "program": "our DFT code", "energy_above_hull_meV_per_atom": 0, "magnetic_order_without_4f_moments": "none"}, "run_times": {"this_property": ["Our DFT code, r²SCAN single point with Bader charges (21 atoms, 504 k-points): 55 s on 16 vCPUs (AMD EPYC)."]}}